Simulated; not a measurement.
{"formula": "Ni3PaO6", "space_group": "R3", "property": "electric field gradients and quadrupole couplings", "method": {"name": "r²SCAN+U (U = 2.4 eV on Ni)", "program": "our DFT code", "known_error": "In our tests on 74 crystals, none a known magnet or with a U, 83 quadrupole couplings lay typically 10% from the measured ones, but small ones can be far off, and in four salts with nearly degenerate d orbitals Fe's Mössbauer splittings were mostly 1.6 to 3 times too large."}, "notes": ["The gradients are for atoms at rest. Vzz is the tensor's principal value of largest size. A coupling is the size of eQVzz/h, for the isotope's tabulated quadrupole moment Q (Stone, IAEA, INDC(NDS)-0833, 2021). A site's number counts its element's sites in the structure's order.", "Spin–orbit coupling is left out, which can move the gradients at and beside Pa. In our tests it moved some heavy elements' by next to nothing, and Bi's in Bi₂Se₃ by over half.", "The remaining notes are on the crystal's structure and ground state.", "Few compounds of Pa have been made, so a missing competing phase is likelier than usual.", "In our tests on oxides of divalent Mn or Ni, the gap in r²SCAN with a U was mostly too narrow, by up to 1.8 eV.", "r²SCAN+U can choose the wrong magnetic order, or give one to a crystal that really has none."], "caution": "Some of these results are doubtful; see the notes after them.", "values": {"sites": {"Ni1": {"Vzz_1e21_V_per_m2": -2.52, "asymmetry": 0.57, "isotope": "61Ni", "quadrupole_coupling_size_MHz": 9.86, "highest_NQR_line_MHz": 5.19}, "Ni2": {"Vzz_1e21_V_per_m2": 2.15, "asymmetry": 0.68, "isotope": "61Ni", "quadrupole_coupling_size_MHz": 8.4, "highest_NQR_line_MHz": 4.52}, "Ni3": {"Vzz_1e21_V_per_m2": -3.65, "asymmetry": 0.13, "isotope": "61Ni", "quadrupole_coupling_size_MHz": 14.3, "highest_NQR_line_MHz": 7.17}, "Pa": {"Vzz_1e21_V_per_m2": null}, "O1": {"Vzz_1e21_V_per_m2": 8.29, "asymmetry": 0.54, "isotope": "17O", "quadrupole_coupling_size_MHz": 5.13, "highest_NQR_line_MHz": 1.46}, "O2": {"Vzz_1e21_V_per_m2": 8.03, "asymmetry": 0.18, "Vzz_axis": "towards a neighbouring Ni", "isotope": "17O", "quadrupole_coupling_size_MHz": 4.97, "highest_NQR_line_MHz": 1.48}}}, "structure": {"cell": {"a": 5.223, "c": 13.96}, "sites": [["Ni", "3a", 0, 0, 0], ["Ni", "3a", 0, 0, 0.2015], ["Ni", "3a", 0, 0, 0.5067], ["Pa", "3a", 0, 0, 0.7125], ["O", "9b", 0.0131, 0.706, 0.5985], ["O", "9b", 0.014, 0.3919, 0.7685]], "relaxed_in": "r²SCAN+U (U = 2.4 eV on Ni)", "starting_structure": "a calculated one from the Alexandria database"}, "ground_state": {"method": "r²SCAN+U", "program": "our DFT code", "energy_above_hull_meV_per_atom": 118, "magnetic_order": "antiferromagnetic"}, "notes_on_the_results": {"notes": ["In 10²¹ V/m², Vzz comes out as +29.7 (asymmetry 0.64) at Pa. That isn't given as a value, since the f shell may be partly filled, and this calculation can't be relied on for which of its orbitals are filled.", "By Löwdin's projections, O1's p orbital along the axis of Vzz holds 1.55 electrons, and the two across it 1.72 each on average; O2's p orbital along the axis of Vzz holds 1.56 electrons, and the two across it 1.71 each on average. These counts move charge from anions to cations, so they compare only between sites with like neighbours, and to about 0.03 electron. In our tests an imbalance of under 0.2 electron followed the gradient poorly.", "The gradient at Ni1, Ni2 and Ni3 is less sure than the known error says. In our repeats of gradients over 0.3 × 10²¹ V/m² that passed our other checks, our DFT code's and VASP's sizes differed by over a quarter at 17 of 48 sites of Ni and 12 of 44 of Ir, against 4% of all others.", "The gradients are those of the magnetic state, whose order, uneven filling of the orbitals or slight distortion can give a site a gradient or an asymmetry that the structure's symmetry forbids. Where it makes a site's atoms differ, the largest is given. Vzz runs from ±3.74 to 8.29 at O1 and from +4.56 to +8.03 at O2. An NQR line leaves out the hyperfine field of that order, which would split it.", "The remaining notes are on the crystal's structure and ground state.", "In its magnetic order, a distortion strains the crystal by up to 2.8% and shifts atoms by up to 0.08 Å, which is averaged out in the structure that is given.", "The electrons with a U may settle in several states, and this is the lowest that a search found in this cell."]}, "run_times": {"this_property": ["Our DFT code, r²SCAN+U single point with electric field gradients (20 atoms, 500 k-points, spin-polarised): 6.9 min on 16 vCPUs (Intel Xeon).", "Our DFT code, r²SCAN+U single point (20 atoms, 500 k-points, spin-polarised): 10 min on 16 vCPUs (Intel Xeon).", "Together these used 4.6 vCPU-hours."]}}